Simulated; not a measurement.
{"formula": "C14H10CoN8O2", "space_group": "C2/m", "property": "band gap", "method": {"name": "HSE06, without phonons or spin–orbit coupling", "program": "dft", "known_error": "In our tests on 44 magnetic insulators of 3d metals, HSE06 missed the measured gap, mostly an edge of absorption, by 0.7 eV on average, and was usually too wide."}, "notes": ["Whether the gap is direct is judged in the zone of the magnetic cell, which is twice as large as the crystal's primitive cell and folds its bands.", "Excitations within a partly filled d shell can absorb light far below this gap.", "The remaining notes are on the crystal's structure and ground state.", "r²SCAN+rVV10 can choose the wrong magnetic order, or give one to a crystal that really has none."], "structure": {"cell": {"a": 17.162, "b": 7.239, "c": 6.576, "beta": 108.84}, "sites": [["Co", "2a", 0, 0, 0], ["C", "4i", 0.1392, 0, 0.5126], ["C", "4i", 0.1899, 0, 0.7241], ["C", "4i", 0.2552, 0, 0.3954], ["C", "4i", 0.2749, 0, 0.7725], ["C", "4i", 0.3073, 0, 0.6041], ["C", "8j", 0.0428, 0.3457, 0.7637], ["O", "4i", 0.1266, 0, 0.1482], ["N", "4i", 0.1722, 0, 0.3513], ["N", "4i", 0.4274, 0, 0.2792], ["N", "8j", 0.0195, 0.2012, 0.7977], ["H", "4i", 0.0729, 0, 0.4629], ["H", "4i", 0.1615, 0, 0.8494], ["H", "4i", 0.2755, 0, 0.2563], ["H", "4i", 0.3152, 0, 0.9375], ["H", "4i", 0.373, 0, 0.631]], "relaxed_in": "r²SCAN+rVV10", "starting_structure": "a measured one from the Crystallography Open Database"}, "values": {"band_gap_eV": 3.84, "gap_type": "indirect, but nearly direct", "least_direct_gap_eV": 3.85}, "ground_state": {"method": "r²SCAN+rVV10", "program": "dft", "energy_above_hull_meV_per_atom": 367, "band_gap_eV": 1.59, "magnetic_order": "antiferromagnetic"}, "run_times": {"this_property": ["HSE06 single point with band energies (70 atoms, 12 k-points, bands at 8 k-points, spin-polarised): 2.3 min on 32 vCPUs (AMD EPYC)."]}}